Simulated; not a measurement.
{"formula": "Mg4MnSe5", "space_group": "Cm", "property": "electronic permittivity and Born charges", "method": {"name": "HSE06 perturbation theory, with the ions held, on the structure from r²SCAN+rVV10, in its magnetic order and averaged over that order's domains", "program": "dft", "known_error": "In our tests of HSE06 on 15 magnetic insulators, beside four in which it gave no value or didn't finish, the electronic permittivity was typically 6% from the measured one, and no crystal's mean error was much over 10%, except in two compounds of Eu, whose values were 20 and 51% too high."}, "notes": ["The indices and the reflectance, at normal incidence, hold well below the gap and above the vibrations, and the polarisability is by Clausius and Mossotti's relation. A single permittivity is a mean over directions, and the single index and the reflectance follow from the mean electronic permittivity. The principal indices are listed lowest first, and the birefringence is their spread.", "Tensors have x along a and y in the plane of a and b, and a Born tensor is that of the atom at its site's listed position, with a row for each direction of the field. An element's sites are numbered in the structure's order.", "The structure's stability wasn't tested in HSE06.", "The remaining notes are on the crystal's structure and ground state.", "Without a U, the gap in r²SCAN+rVV10 of a compound with moments on an open d shell can be several times too narrow.", "r²SCAN+rVV10 can choose the wrong magnetic order, or give one to a crystal that really has none."], "caution": "Some of these results are doubtful; see the notes after them.", "structure": {"cell": {"a": 13.866, "b": 4.176, "c": 10.239, "beta": 119.54}, "sites": [["Mg", "2a", 0, 0, 0], ["Mg", "2a", 0.2008, 0, 0.8012], ["Mg", "2a", 0.399, 0, 0.597], ["Mg", "2a", 0.598, 0, 0.3986], ["Mn", "2a", 0.7988, 0, 0.1988], ["Se", "2a", 0.2016, 0, 0.0529], ["Se", "2a", 0.4003, 0, 0.8486], ["Se", "2a", 0.6, 0, 0.6503], ["Se", "2a", 0.798, 0, 0.446], ["Se", "2a", 0.9969, 0, 0.2483]], "relaxed_in": "r²SCAN+rVV10", "starting_structure": "a guess, made by putting other elements into another crystal's structure, and relaxing or resizing it with learned potentials"}, "values": {"electronic_permittivity": 4.45, "refractive_index": 2.11, "principal_refractive_indices": [2.104, 2.108, 2.115], "birefringence": 0.01, "reflectance_below_the_gap": 0.127, "electronic_polarisability_Å3_per_formula_unit": 32.9, "electronic_permittivity_tensor": [[4.44, 0, -0.01], [0, 4.47, 0], [-0.01, 0, 4.43]], "born_charges_e": [{"site": "Mg1", "mean": 1.92, "tensor": [[1.96, 0, -0.06], [0, 1.89, 0], [0.08, 0, 1.89]]}, {"site": "Mg2", "mean": 1.92, "tensor": [[1.88, 0, 0.02], [0, 1.89, 0], [-0.03, 0, 1.99]]}, {"site": "Mg3", "mean": 1.92, "tensor": [[1.87, 0, -0.01], [0, 1.89, 0], [0.04, 0, 1.99]]}, {"site": "Mg4", "mean": 1.91, "tensor": [[1.96, 0, 0.09], [0, 1.89, 0], [-0.06, 0, 1.89]]}, {"site": "Mn", "mean": 1.82, "tensor": [[1.8, 0, -0.04], [0, 1.94, 0], [-0.04, 0, 1.71]]}, {"site": "Se1", "mean": -1.89, "tensor": [[-1.77, 0, -0.03], [0, -2.08, 0], [-0.05, 0, -1.83]]}, {"site": "Se2", "mean": -1.91, "tensor": [[-1.9, 0, 0.04], [0, -1.89, 0], [-0.01, 0, -1.95]]}, {"site": "Se3", "mean": -1.91, "tensor": [[-1.88, 0, -0.04], [0, -1.89, 0], [0, 0, -1.96]]}, {"site": "Se4", "mean": -1.89, "tensor": [[-1.91, 0, 0.07], [0, -1.82, 0], [0.08, 0, -1.95]]}, {"site": "Se5", "mean": -1.88, "tensor": [[-2.02, 0, -0.03], [0, -1.81, 0], [-0.01, 0, -1.79]]}]}, "ground_state": {"method": "r²SCAN+rVV10", "program": "dft", "energy_above_hull_meV_per_atom": 29, "magnetic_order": "antiferromagnetic"}, "notes_on_the_results": {"notes": ["Those differ slightly, which adds to the error of any difference between the runs, and can by itself fail a check.", "The field's k-mesh was a little too coarse. So HSE06's response is corrected by half of the change that PBEsol+U shows from that mesh to a converged one, since HSE06's electronic permittivity changed by about that share in our tests. Uncorrected, the mean electronic permittivity is 4.39."]}, "run_times": {"this_property": ["HSE06 single point (20 atoms, 12 k-points, spin-polarised): 93 s on 16 vCPUs (Intel Xeon).", "HSE06 DFPT permittivity and Born charges with their ground state (20 atoms, 12 k-points, spin-polarised): 55 min on 32 vCPUs (Intel Xeon).", "PBEsol+U single point (20 atoms, 24 k-points, spin-polarised): 41 s on 4 vCPUs (Intel Xeon).", "PBEsol+U single point (20 atoms, 80 k-points, spin-polarised): 44 s on 16 vCPUs (Intel Xeon).", "PBEsol+U single point with band energies, 2 runs (20 atoms, 80 k-points, spin-polarised): 50 s (bands at 15 k-points) and 1.8 min (bands at 106 k-points) on 16 vCPUs (Intel Xeon).", "PBEsol+U DFPT permittivity and Born charges with their ground state (20 atoms, 12 k-points, spin-polarised): 4.3 min on 16 vCPUs (Intel Xeon).", "PBEsol+U DFPT permittivity and Born charges with their ground state (20 atoms, 36 k-points, further k-points of its own for the field's response, spin-polarised): 3.5 min on 16 vCPUs (Intel Xeon).", "Together these used 33 vCPU-hours."]}}